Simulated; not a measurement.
{"formula": "Ni2ZnGa2", "space_group": "P-3m1", "property": "electric field gradients and quadrupole couplings", "method": {"name": "r²SCAN", "program": "dft", "known_error": "In our tests on 74 crystals, 83 quadrupole couplings of various elements lay typically 10% from the measured ones, and within 25% four times in five, though small ones can be far off."}, "notes": ["The gradients are for atoms at rest. Vzz is the tensor's principal value of largest size. A coupling is the size of eQVzz/h, for the isotope's tabulated quadrupole moment Q (Stone, IAEA, INDC(NDS)-0833, 2021)."], "caution": "Some of these results are doubtful; see the notes after them.", "structure": {"cell": {"a": 4.014, "c": 4.836}, "sites": [["Ni", "2d", "1/3", "2/3", 0.1472], ["Zn", "1a", 0, 0, 0], ["Ga", "2d", "1/3", "2/3", 0.6464]], "relaxed_in": "r²SCAN", "starting_structure": "a calculated one from the Alexandria database"}, "values": {"sites": {"Ni": {"Vzz_1e21_V_per_m2": null}, "Zn": {"Vzz_1e21_V_per_m2": 7.94, "asymmetry": 0.0, "isotope": "67Zn", "quadrupole_coupling_size_MHz": 23.4, "highest_NQR_line_MHz": 7.02}, "Ga": {"Vzz_1e21_V_per_m2": -8.49, "asymmetry": 0.0, "Vzz_axis": "along c (towards a neighbouring Ni)", "isotope": "69Ga", "quadrupole_coupling_size_MHz": 35.1, "highest_NQR_line_MHz": 17.6}}}, "ground_state": {"method": "r²SCAN", "program": "dft", "energy_above_hull_meV_per_atom": 29, "magnetic_order": "none"}, "notes_on_the_results": {"notes": ["In 10²¹ V/m², Vzz comes out as −0.39 (asymmetry 0.00) at Ni. That isn't given as a value, since it changes much with the k-points.", "By Löwdin's projections, Ga's p orbital along the axis of Vzz holds 0.98 electrons, and the two across it 0.78 each on average. These counts move charge from anions to cations, so they compare only between sites with like neighbours, and to about 0.03 electron. In our tests such counts followed large changes of a gradient, but not always those of about 10%.", "At Zn, a coarser mesh of k-points may change the gradient by up to a quarter, or by 0.04 × 10²¹ V/m² where it is small."]}, "run_times": {"this_property": ["r²SCAN single point with electric field gradients (5 atoms, 6,174 k-points): 12 s on 16 vCPUs (AMD EPYC).", "r²SCAN single point with electric field gradients (5 atoms, 3,159 k-points): 20 s on 4 vCPUs (AMD EPYC).", "r²SCAN single point (5 atoms, 1,470 k-points): 20 s on 4 vCPUs (AMD EPYC).", "Together these used 5.9 vCPU-minutes."]}}